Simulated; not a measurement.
{"formula": "LaCm3(PO4)4", "space_group": "Cm", "property": "relaxed structure and formation energy", "method": {"name": "r²SCAN", "program": "dft", "known_error": "On compounds of Pa to Cm in our tests, with or without rVV10, it missed over 50 measured formation enthalpies by 0.07 to 0.08 eV per atom and 147 volumes by 2.2% on average."}, "notes": ["DFT took every step of the relaxation. No distortion of lower symmetry was looked for, except any that an order of spins or orbitals brings, so the crystal may be unstable against one.", "The values with spin–orbit coupling rest on a further run, with no atom moved and the spins started along c. All the others leave it out. With Pa to Cm we haven't tested the coupling's effect on the formation energy against measurement, and it can differ much between functionals and between programs.", "The hull is built from a list of measured and predicted phases of these elements, in the same method. Most of those were relaxed by a learned potential and then loosely by DFT, which in a few left the potential's cell as it was.", "In our tests the cohesive energies of Th to Cm missed by up to 1 eV per atom.", "The density takes Cm's mass number as 247.", "A label such as Cm1 counts that element's sites, in the structure's order.", "Our list of phases has no other structure of this formula, so none was compared.", "Nearly all the compounds of Cm from which the hull is built are copies of like elements' compounds, so a missing competing phase is likelier than usual.", "Curium has no stable isotope, so this crystal is radioactive.", "The gap in r²SCAN is typically 20 to 30% too narrow, by our tests.", "With spin–orbit coupling a gap in r²SCAN is usually too narrow, so it needn't be nearer the real one than the gap without.", "r²SCAN can choose the wrong magnetic order, or give one to a crystal that really has none."], "caution": "Some of these results are doubtful; see the notes after them.", "values": {"formation_energy_eV_per_atom": -3.172, "energy_above_hull_meV_per_atom": 20, "cohesive_energy_eV_per_atom": 6.27, "band_gap_eV": 4.63, "density_g_per_cm3": 6.63, "volume_Å3_per_atom": 13.16, "magnetic_order": "ferrimagnetic", "kind_of_order_is_decided_in_this_method": false, "net_moment_μB_per_formula_unit": 7.0, "formation_energy_with_spin_orbit_eV_per_atom": -3.16, "band_gap_with_spin_orbit_eV": 3.69, "dimensions_of_bonding": 3, "is_polar": true, "nearest_neighbours_Å": {"P–O": 1.54, "Cm–O": 2.39, "La–O": 2.43}, "neighbours": {"La": "8 O (2 at 2.43, 2 at 2.45 and 4 at 2.52 Å)", "Cm1, Cm2 and Cm3": "8 O at 2.39 to 2.49 Å [distorted CmO₈ triangular dodecahedron]", "P1, P2, P3 and P4": "4 O at 1.54 to 1.55 Å", "O1, O6, O7, O8, O10 and O12": "1 P at 1.54 Å, 1 La at 2.43 to 2.52 Å and 1 Cm at 2.42 to 2.49 Å", "O2, O3, O4, O5, O9 and O11": "1 P at 1.54 to 1.55 Å and 2 Cm at 2.39 to 2.49 Å"}, "shortest_distances_of_other_pairs_Å": {"Cm–Cm": 3.88, "La–Cm": 3.89}, "lowest_mixture_of_other_formulas": [{"formula": "CmPO4", "space_group": "P2_1/c", "share_of_atoms": 0.75, "formation_energy_eV_per_atom": -3.157, "structure_is_by_analogy": true}, {"formula": "LaPO4", "space_group": "P2_1/c", "share_of_atoms": 0.25, "formation_energy_eV_per_atom": -3.298, "structure_is_from": "the Materials Project"}], "energy_above_that_mixture_meV_per_atom": 20}, "structure": {"cell": {"a": 9.462, "b": 7.115, "c": 9.461, "beta": 97.54}, "sites": [["La", "2a", -0.0003, 0, 0.0006], ["Cm", "2a", 0.1243, 0, 0.6247], ["Cm", "2a", 0.4995, 0, 0.501], ["Cm", "2a", 0.6249, 0, 0.1268], ["P", "2a", 0.252, 0, 0.2526], ["P", "2a", 0.376, 0, 0.8733], ["P", "2a", 0.7472, 0, 0.7489], ["P", "2a", 0.8731, 0, 0.3782], ["O", "2a", 0.2144, 0, 0.8817], ["O", "2a", 0.2421, 0, 0.4143], ["O", "2a", 0.3846, 0, 0.7116], ["O", "2a", 0.414, 0, 0.2431], ["O", "2a", 0.7113, 0, 0.3867], ["O", "2a", 0.7368, 0, 0.9106], ["O", "2a", 0.8816, 0, 0.2164], ["O", "2a", 0.9085, 0, 0.7381], ["O", "4b", 0.1709, 0.3286, 0.6729], ["O", "4b", 0.1769, 0.1722, 0.1771], ["O", "4b", 0.4503, 0.3291, 0.4538], ["O", "4b", 0.4521, 0.1696, 0.951]], "relaxed_in": "r²SCAN", "before_relaxation": {"source": "a guess, made by putting other elements into another crystal's structure, with its cell estimated from like compounds, by learned potentials and a fit to DFT's volumes", "space_group": "Cm", "cell": {"a": 9.397, "b": 7.086, "c": 9.396, "beta": 97.88}, "sites": [["La", "2a", 0, 0, 0], ["Cm", "2a", 0.1241, 0, 0.6232], ["Cm", "2a", 0.4996, 0, 0.501], ["Cm", "2a", 0.6255, 0, 0.1274], ["P", "2a", 0.2545, 0, 0.2537], ["P", "2a", 0.3772, 0, 0.8711], ["P", "2a", 0.7451, 0, 0.7474], ["P", "2a", 0.8722, 0, 0.3796], ["O", "2a", 0.2137, 0, 0.8777], ["O", "2a", 0.2446, 0, 0.4169], ["O", "2a", 0.3846, 0, 0.7079], ["O", "2a", 0.418, 0, 0.2449], ["O", "2a", 0.7088, 0, 0.3875], ["O", "2a", 0.7347, 0, 0.9106], ["O", "2a", 0.8794, 0, 0.216], ["O", "2a", 0.9075, 0, 0.7355], ["O", "4b", 0.1673, 0.3274, 0.6706], ["O", "4b", 0.1789, 0.174, 0.1777], ["O", "4b", 0.4511, 0.3281, 0.4557], ["O", "4b", 0.4541, 0.1695, 0.9509]]}}, "notes_on_the_results": {"notes": ["Through its 8 O, La shares edges with 4 Cm and 2 P, and corners with 4 P. Through its 8 O, Cm1 shares edges with 1 La, 3 Cm and 2 P, and corners with 4 P. Through its 8 O, Cm2 shares edges with 4 Cm and 2 P, and corners with 4 P. Through its 8 O, Cm3 shares edges with 3 La, 1 Cm and 2 P, and corners with 4 P. Through their 4 O, P1 and P3 each share edges with 1 La and 1 Cm, and corners with 4 Cm. Through its 4 O, P2 shares edges with 2 Cm, and corners with 3 La and 1 Cm. Through its 4 O, P4 shares edges with 2 Cm, and corners with 1 La and 3 Cm.", "The formation energy is relative to double hcp La, antiferromagnetic distorted double hcp Cm, black P (measured enthalpies usually start from red P or else from white P, which lies higher) and O₂ molecules.", "The relaxed crystal is itself among the listed phases, one built by analogy with a form of Gd₃TbP₄O₁₆.", "The magnetic order is undecided, since the lowest states are too close to rank with confidence.", "Whether the band gap is direct is left open, since the calculated cell is nearly 2 copies of a smaller one, whose bands it folds together."]}, "run_times": {"relaxation_and_ground_state": ["r²SCAN single point, 6 runs (24 atoms, spin-polarised): from 76 s (30 k-points, light settings) to 1.9 min (30 k-points) on 4 vCPUs (Intel Xeon), summing to 10 min.", "r²SCAN single point, 24 runs (spin-polarised): from 20 s (48 atoms, 16 k-points, light settings) to 3.8 min (48 atoms, 64 k-points) on 16 vCPUs (Intel Xeon), summing to 21 min.", "r²SCAN relaxation (24 atoms, 30 k-points, spin-polarised, 7 steps): 3.7 min on 16 vCPUs (Intel Xeon).", "r²SCAN single point with band energies, 3 runs (24 atoms, spin-polarised): from 40 s (24 k-points, bands at 15 k-points) to 3.6 min (128 k-points, bands at 78 k-points) on 16 vCPUs (Intel Xeon), summing to 7.8 min.", "r²SCAN+SOC single point with band energies, 2 runs (24 atoms, 24 k-points): 1.9 min (bands at 15 k-points) and 20 min (with a search for the band edges over many further k-points) on 16 vCPUs.", "Together these used 15 vCPU-hours."]}}